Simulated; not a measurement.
{"formula": "Fe3O4", "space_group": "Fd-3m", "property": "sound speeds, the Debye temperature, and rough estimates of the thermal conductivity", "method": {"name": "Christoffel's equation for sound, starting from the crystal as relaxed in r²SCAN", "program": "dft", "in_general": "The elastic constants, from strained cells in the ground state's own method, give the speeds and the Debye temperature. Cahill's model gives the conductivity of a glass, and Slack's formula a rough one for the crystal, with no scattering calculated and the anharmonicity guessed from Poisson's ratio. In our test on 51 measured crystals, with r²SCAN's elastic constants, Slack's was typically off by a factor of 2.6, either way. The ground state's own program gives the stresses. Our own scripts fit the elastic constants to them, and apply the published formulas.", "caveats": ["The ground state's runs didn't search the filling of the open d or f shell, so a state of lower energy, perhaps with a gap, may have been missed."]}, "structure": {"origin_choice": 2, "cell": {"a": 8.354}, "sites": [["Fe", "8a", 0.125, 0.125, 0.125], ["Fe", "16d", 0.5, 0.5, 0.5], ["O", "32e", 0.2547, 0.2547, 0.2547]], "relaxed_in": "r²SCAN", "starting_structure": "a measured one from the Crystallography Open Database"}, "values": {"longitudinal_sound_speed_of_a_polycrystal_in_km/s": null, "shear_sound_speed_of_a_polycrystal_in_km/s": null, "Debye_mean_of_the_sound_speeds_in_km/s": null, "highest_sound_speed_in_any_direction_in_km/s": null, "lowest_sound_speed_in_any_direction_in_km/s": null, "acoustic_impedance_of_a_polycrystal_in_MRayl": null, "Debye_temperature_from_the_elastic_constants_in_K": null, "least_lattice_thermal_conductivity_at_300_K_by_Cahill's_model_in_W/(m_K)": null, "lattice_thermal_conductivity_at_300_K_by_Slack's_formula_in_W/(m_K)": null}, "notes_on_the_results": {"notes": ["Sound, from the elastic constants by the DFT code's r²SCAN: not settled, since a strained cell's calculation failed."]}, "run_times": {"this_calculation": ["r²SCAN relaxation in a fixed cell for the elastic constants (14 atoms, 12×12×12 k-mesh, spin-polarised, 6 steps): 4.1 min on 16 vCPUs (AMD EPYC).", "r²SCAN relaxation in a fixed cell for the elastic constants, with its SCF unconverged, 4 runs (14 atoms, 12×12×12 k-mesh, spin-polarised): from 8.4 min (1 step) to 27 min (3 steps) on 16 vCPUs (Intel Xeon), summing to 62 min.", "Together these used 18 vCPU-hours."]}}